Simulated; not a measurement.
{"formula": "KBeMnS3", "space_group": "Cmcm", "property": "magnetic ground state among collinear orders", "method": {"name": "r²SCAN", "program": "dft", "known_error": "On insulators without a U in our tests, it told rightly whether a magnet has a net moment or is an antiferromagnet in 124 of 135, missed measured ordered moments by 0.4 μB on average, and gave an order to 9 of 22 that really have none. Its competing phases and elements may have used any of our builds. Put on one zero, their energies agreed within 0.13 meV per atom in nine of ten, but about one magnetic run in fifty ended in another state."}, "notes": ["The moments are spins alone, and a site's is that within a sphere whose radius is about 0.4 of its atom's shortest bond."], "caution": "Some of these results are doubtful; see the notes after them.", "values": {"magnetic_order": "antiferromagnetic", "kind_of_order_is_decided_in_this_method": true, "net_moment_μB_per_formula_unit": 0.0, "site_moments_μB": {"Mn": [3.63, -3.63]}, "list_of_orders": [{"order": "the ground state's order (spins opposed in all of the Mn–Mn pairs at 3.50 Å, all at 5.01 Å and half at 7.18 Å)", "energy_meV_per_magnetic_atom": -68}, {"order": "spins opposed in none of the Mn–Mn pairs at 3.50 Å, all at 5.01 Å and all at 7.18 Å", "energy_meV_per_magnetic_atom": -43}, {"order": "spins opposed in none of the Mn–Mn pairs at 3.50 Å, all at 5.01 Å and none at 7.18 Å", "energy_meV_per_magnetic_atom": -43}, {"order": "spins opposed in all of the Mn–Mn pairs at 3.50 Å, none at 5.01 Å and half at 7.18 Å", "energy_meV_per_magnetic_atom": -31}, {"order": "parallel spins", "energy_meV_per_magnetic_atom": 0}]}, "structure": {"cell": {"a": 3.5, "b": 13.92, "c": 10.023}, "sites": [["K", "4c", 0, 0.2532, 0.25], ["Be", "4c", 0, 0.5218, 0.25], ["Mn", "4a", 0, 0, 0], ["S", "4c", 0, 0.9371, 0.25], ["S", "8f", 0, 0.3952, 0.5705]], "relaxed_in": "r²SCAN", "starting_structure": "a calculated one from the Open Quantum Materials Database"}, "ground_state": {"method": "r²SCAN", "program": "dft", "energy_above_hull_meV_per_atom": 13}, "notes_on_the_results": {"notes": ["By their coarse meshes of k-points, the list's energies can be several meV off.", "Spins are opposed in all of the Mn–Mn pairs at 3.50 Å and in all at 5.01 Å. The spins form alternating (112) layers, 2.8 Å apart. The pairs that S bridges at over 140° are Mn–S–Mn at 5.01 Å (142°), all opposed.", "This is the lowest state found from 19 collinear starts. The list's distances and energies, per Mn, are from rougher runs with fewer k-points, on one structure close to the final one. With the two compared states relaxed and with the full k-points, this state lies 25 meV per Mn below parallel spins. The list leaves out further states, from +0.1 up. In the list, the states at −31 and 0 are metals.", "Without a U, the gap in r²SCAN of a compound with moments on an open d shell can be several times too narrow."]}}